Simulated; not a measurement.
{"formula": "Zr2Ru5SnSi2", "space_group": "P4/mbm", "property": "electric field gradients and quadrupole couplings", "method": {"name": "r²SCAN", "program": "dft", "known_error": "In our tests on 74 crystals, 83 quadrupole couplings of various elements lay typically 10% from the measured ones, and within 25% four times in five, though small ones can be far off."}, "notes": ["The gradients are for atoms at rest. Vzz is the tensor's principal value of largest size. A coupling is the size of eQVzz/h, for the isotope's tabulated quadrupole moment Q (Stone, IAEA, INDC(NDS)-0833, 2021). A site's number counts its element's sites in the structure's order.", "Spin–orbit coupling is left out, which can move the gradients at and beside Sn. In our tests it moved some heavy elements' by next to nothing, and Bi's in Bi₂Se₃ by over half."], "caution": "Some of these results are doubtful; see the notes after them.", "values": {"sites": {"Zr": {"Vzz_1e21_V_per_m2": 4.82, "asymmetry": 0.91, "isotope": "91Zr", "quadrupole_coupling_size_MHz": 20.5, "highest_NQR_line_MHz": 5.51}, "Ru1": {"Vzz_1e21_V_per_m2": 10.9, "asymmetry": 0.28, "Vzz_axis": "along c", "isotope": "101Ru", "quadrupole_coupling_size_MHz": 121, "highest_NQR_line_MHz": 35.7}, "Ru2": {"Vzz_1e21_V_per_m2": 7.23, "asymmetry": 0.58, "Vzz_axis": "along c", "isotope": "101Ru", "quadrupole_coupling_size_MHz": 80.4, "highest_NQR_line_MHz": 22.8}, "Sn": {"Vzz_1e21_V_per_m2": 10.2, "asymmetry": 0.0}, "Si": {"Vzz_1e21_V_per_m2": -1.18, "asymmetry": 0.85}}}, "structure": {"cell": {"a": 9.778, "c": 3.264}, "sites": [["Zr", "4g", 0.1741, 0.6741, 0], ["Ru", "2c", 0, 0.5, 0.5], ["Ru", "8j", 0.0707, 0.2122, 0.5], ["Sn", "2a", 0, 0, 0], ["Si", "4g", 0.3755, 0.8755, 0]], "relaxed_in": "r²SCAN", "starting_structure": "a calculated one from the Alexandria database"}, "ground_state": {"method": "r²SCAN", "program": "dft", "energy_above_hull_meV_per_atom": 0, "magnetic_order": "none"}, "notes_on_the_results": {"notes": ["By Löwdin's projections, Ru1's d orbitals hold 7.52 electrons, and dxy + dx²−y² − (dxz + dyz)/2 − dz² is +0.06, with z along the axis of Vzz; Ru2's d orbitals hold 7.54 electrons, and dxy + dx²−y² − (dxz + dyz)/2 − dz² is +0.06, with z along the axis of Vzz. These counts move charge from anions to cations, so they compare only between sites with like neighbours, and to about 0.03 electron. A positive imbalance makes Vzz more positive, but uneven p orbitals, which aren't counted, often outweigh it.", "At Zr, Sn and Si, a coarser mesh of k-points may change the gradient by up to a quarter, or by 0.04 × 10²¹ V/m² where it is small.", "Where the asymmetry is near 1, Vzz's sign and axis say little."]}, "run_times": {"this_property": ["r²SCAN single point with electric field gradients, 2 runs (20 atoms): 7 s (288 k-points) and 29 s (600 k-points) on 16 vCPUs.", "r²SCAN single point (20 atoms, 288 k-points): 28 s on 16 vCPUs (Intel Xeon).", "Together these used 17 vCPU-minutes."]}}